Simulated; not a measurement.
{"formula": "C9H14Br4", "space_group": "P-1", "property": "band gap", "method": {"name": "HSE06, without phonons or spin–orbit coupling, but for the values that name the coupling", "program": "dft", "known_error": "In our tests on crystals of molecules or rare-gas atoms, HSE06's gap was 2 to 4.6 eV narrower than our G₀W₀'s and 3.8 narrower than one measured band gap, though 0.3 above one edge of absorption."}, "notes": ["Coordinates of k are in the reciprocal axes of the conventional cell."], "structure": {"cell": {"a": 7.52, "b": 8.862, "c": 9.389, "alpha": 88.62, "beta": 78.05, "gamma": 72.77}, "sites": [["C", "2i", 0.06, 0.4067, 0.1916], ["C", "2i", 0.0918, 0.1128, 0.1318], ["C", "2i", 0.1276, 0.2682, 0.0828], ["C", "2i", 0.1349, 0.3881, 0.3311], ["C", "2i", 0.1875, 0.8567, 0.26], ["C", "2i", 0.1982, 0.0261, 0.2476], ["C", "2i", 0.3533, 0.325, 0.3041], ["C", "2i", 0.4069, 0.0294, 0.223], ["C", "2i", 0.4393, 0.1482, 0.3228], ["H", "2i", 0.0611, 0.8663, 0.8292], ["H", "2i", 0.0617, 0.3038, -0.0107], ["H", "2i", 0.0702, 0.3134, 0.4056], ["H", "2i", 0.0881, 0.5048, 0.3856], ["H", "2i", 0.089, 0.509, 0.1357], ["H", "2i", 0.1339, 0.0345, 0.0343], ["H", "2i", 0.1224, 0.08, 0.3554], ["H", "2i", 0.2797, 0.2508, 0.0405], ["H", "2i", 0.3897, 0.1211, 0.436], ["H", "2i", 0.3997, 0.3873, 0.3818], ["H", "2i", 0.4158, 0.3586, 0.1965], ["H", "2i", 0.4066, 0.8745, 0.6918], ["H", "2i", 0.4566, 0.0512, 0.1087], ["H", "2i", 0.498, 0.9125, 0.2421], ["Br", "2i", 0.0767, 0.1513, 0.7069], ["Br", "2i", 0.2256, 0.5227, 0.7549], ["Br", "2i", 0.2884, 0.7565, 0.427], ["Br", "2i", 0.3287, 0.7264, 0.0822]], "relaxed_in": "r²SCAN+rVV10", "starting_structure": "a measured one from the Crystallography Open Database"}, "values": {"band_gap_eV": 4.64, "gap_type": "indirect", "valence_top_at": "zone-boundary point k = (0.5, 0, 0)", "conduction_bottom_at": "Γ", "least_direct_gap_eV": 4.68, "least_direct_gap_at": "Γ", "band_gap_with_spin_orbit_eV": 4.59}, "ground_state": {"method": "r²SCAN+rVV10", "program": "dft", "energy_above_hull_meV_per_atom": 89, "band_gap_eV": 3.61, "magnetic_order": "none"}, "notes_on_the_results": {"notes": ["The gap with spin–orbit coupling is HSE06's, less the 0.05 eV that the coupling takes from the gap in r²SCAN on this structure."]}, "run_times": {"this_property": ["HSE06 single point with band energies (54 atoms, 12 k-points, bands at 7 k-points): 54 s on 16 vCPUs (Intel Xeon).", "r²SCAN single point, 2 runs (54 atoms): 9 s (75 k-points) and 11 s (18 k-points) on 16 vCPUs.", "r²SCAN single point with band energies, 2 runs (54 atoms, 18 k-points): 16 s (bands at 29 k-points) and 22 s (bands at 53 k-points) on 16 vCPUs (Intel Xeon).", "r²SCAN+SOC single point with band energies (54 atoms, 18 k-points, with a search for the band edges over many further k-points): 34 s on 16 vCPUs (Intel Xeon).", "Together these used 39 vCPU-minutes.", "Of these, the runs added for a study of the band edges with spin–orbit coupling (methods run: r²SCAN, r²SCAN+SOC) used 25 vCPU-minutes.", "A calculation may also rest on runs that weren't added for it."]}}